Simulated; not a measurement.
{"formula": "SiO2", "space_group": "P6_222", "property": "infrared spectrum", "method": {"name": "r²SCAN, from the harmonic vibrations at Γ and the Born charges", "program": "dft", "known_error": "In our tests of r²SCAN on 200 measured infrared and Raman lines of 41 crystals, half of the frequencies were within 1.6% and nine in ten within 7%, soft ones worst, but no intensity was compared with a measurement."}, "notes": ["The lines are at their harmonic, transverse frequencies, and a negative one is imaginary. Stability away from Γ wasn't calculated. Only some are described one by one, mostly the strongest. Intensities are areas, averaged over directions and for a mole of the formula as it's written. A relative one has the largest as 100, and is null where symmetry forbids the line. Brackets give the direction of the field that is absorbed. Only the main shares of the kinetic energy are given. A line with no motion named may still stretch bonds.", "The remaining notes are on the crystal's structure and ground state.", "A real form can lie above another if it is made at high pressure or temperature. DFT can also misrank two forms, as r²SCAN puts rutile above anatase, and hcp Co above bcc.", "The gap in r²SCAN is typically 20 to 30% too narrow, by our tests."], "caution": "Some of these results are doubtful; see the notes after them.", "structure": {"cell": {"a": 5.06, "c": 5.54}, "sites": [["Si", "3c", 0.5, 0, 0], ["O", "6j", 0.2083, 0.4166, 0.5]], "relaxed_in": "r²SCAN", "starting_structure": "a measured one from the Crystallography Open Database"}, "values": {"infrared_active_lines": 6, "strongest_line_cm-1": null, "as_calculated_for_the_unstable_structure": {"strongest_line_cm-1": 1101, "its_intensity_km_per_mol": 1263, "total_intensity_km_per_mol": 2582, "highest_polar_longitudinal_frequency_cm-1": 1269, "lines": [{"frequency_cm-1": -73, "symmetry": "B1", "relative_intensity": null, "raman_active": false, "kinetic_energy": "O 90%"}, {"frequency_cm-1": 411, "symmetry": "E1 (⊥ c)", "relative_intensity": 26, "raman_active": true, "kinetic_energy": "O 61%, Si 39%"}, {"frequency_cm-1": 421, "symmetry": "A2 (∥ c)", "relative_intensity": 17, "raman_active": false, "kinetic_energy": "O 70%, Si 30%"}, {"frequency_cm-1": 782, "symmetry": "E1 (⊥ c)", "relative_intensity": 8, "raman_active": true, "kinetic_energy": "Si 86%"}, {"frequency_cm-1": 1101, "symmetry": "E1 (⊥ c)", "relative_intensity": 100, "raman_active": true, "kinetic_energy": "O 77%, Si 23%", "motion": "stretches Si–O"}, {"frequency_cm-1": 1105, "symmetry": "A2 (∥ c)", "relative_intensity": 53, "raman_active": false, "kinetic_energy": "O 77%, Si 23%", "motion": "stretches Si–O"}, {"frequency_cm-1": 1206, "symmetry": "E2", "relative_intensity": null, "raman_active": true, "kinetic_energy": "O 87%", "motion": "stretches Si–O"}], "all_absorbing_lines_cm-1": [75, 411, 421, 782, 1101, 1105], "their_relative_intensities": [0, 26, 17, 8, 100, 53]}}, "ground_state": {"method": "r²SCAN", "program": "dft", "energy_above_hull_meV_per_atom": 10, "magnetic_order": "none"}, "notes_on_the_results": {"notes": ["By symmetry, the optical modes are A1 + 4E2, seen in Raman spectra alone; 2A2, seen in infrared spectra alone; 4E1, seen in both Raman and infrared spectra; and 3B1 + 2B2, seen in neither.", "No line or strength counts as a value, since the structure is unstable.", "The Born charges, as means over directions and each element's atoms, are 3.42 for Si and −1.71 for O.", "An imaginary frequency means that in r²SCAN the crystal would distort along that vibration. Moving the atoms along the vibration at 73i cm⁻¹ would lower the space group to P3_221.", "The remaining notes are on the crystal's structure and ground state.", "The crystal lies 10 meV per atom above another structure of this formula, a measured one (COD 9005017) in space group P3_221."]}, "run_times": {"this_property": ["r²SCAN DFPT Γ-point phonons, permittivity and Born charges with their ground state (9 atoms, 100 k-points): 1.9 min on 4 vCPUs (AMD EPYC)."]}}